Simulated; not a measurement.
{"subject": "GaSb with Be on 6.25% of the Ga sites (1.1×10²¹ cm⁻³)", "series": ["Dopants on 6.25% of the Ga sites of GaSb (1.1×10²¹ cm⁻³)", "Be on Ga in GaSb"], "host": {"name": "GaSb", "space_group": "F-43m", "conventional_vectors_ang": {"a": [0.0, 0.0, -6.105], "b": [0.0, 6.105, 0.0], "c": [6.105, 0.0, 0.0]}, "about": "Its lattice was relaxed beforehand in our DFT code, with r²SCAN+rVV10.", "conduction_edge_at": "Γ", "valence_edge_at": "Γ"}, "cell": {"about": "One neutral dopant in a periodic cell with the undoped lattice, so the dopants form an ordered array, all of them substitutional, with no pairs, clusters or compensating defects. It doesn't show whether so much can be dissolved, or how much of it would be active in a real sample. In particular, one neutral dopant can't form a negative DX centre by taking another's electron.", "formula": "Ga15Sb16Be", "nearest_dopants_apart_ang": 10.6, "vectors_ang": [[-6.105, 6.105, 6.105], [6.105, -6.105, 6.105], [6.105, 6.105, -6.105]]}, "structure": {"method": "r²SCAN in VASP 6.6.1 (our patched build), on a k-mesh of 3×3×3, through Γ, with our own optimiser. PBEsol first relaxed 6 starts with no symmetry in a cell of 64 atoms: the dopant on its site, with its neighbours moved out or in, with a bond broken in either of two ways, and shaken. r²SCAN then relaxed the lowest few there, each with the symmetry that it nearly had, and the best once more with no symmetry and a bond stretched. The lowest, and up to three others that might be lower at this concentration, were then relaxed in this cell. A form with less symmetry is taken only if it's lower by about 0.03 eV. In r²SCAN, a dopant whose valence differs from the replaced atom's began with a moment, and unless one is given lost it, or was lower without it. A hybrid's own relaxation, which wasn't run, might trap a carrier that this leaves free.", "site": "Ga site, beside 4 Sb", "point_group": "-43m", "keeps_the_site's_symmetry": true, "dopant's_move_ang": 0.0, "bonds_ang": ["Sb 2.476", "Sb 2.476", "Sb 2.476", "Sb 2.476"], "the_replaced_atom's_bonds_ang": ["Sb 2.643", "Sb 2.643", "Sb 2.643", "Sb 2.643"], "atoms_near_the_dopant_ang": ["Be 0.000 0.000 0.000", "Sb 1.430 -1.430 -1.430", "Sb -1.430 -1.430 1.430", "Sb -1.430 1.430 -1.430", "Sb 1.430 1.430 1.430"]}, "lattice_strain": {"method": "r²SCAN in VASP 6.6.1 (our patched build): the doped cell's stress, less the undoped cell's and corrected for the plane waves' cutoff and the forces left on its atoms, over the host's stiffness. This is the strain that would free the cell, to first order, averaged over the dopant's orientations. It includes the free carriers' own effect. The bands below are at the undoped lattice, and the gap's further change is the undoped host's under this strain, in r²SCAN.", "known_error": "Against measured lattices, for 17 dopants in Si, Ge, diamond, GaAs, GaSb and two oxides, the median error in the strain over the dopants' density was 0.25 Å³, or 9%, with every sign right, which passed our check. In those oxides, Nb's in SrTiO₃ was 1% too large, and Sn's in In₂O₃ 37% too small. It has no layered host.", "mean_linear_strain_percent": -0.563, "linear_strain_over_the_dopants'_density_ang3": -5.12, "gap's_further_change_eV": 0.129}, "bands": {"method": "Each method is a self-consistent run in VASP 6.6.1 (our patched build) on the structure above, with a Gaussian smearing of 0.08 eV and no spin–orbit coupling. Our own script unfolds its orbitals by projecting them on the host's Bloch states. A doped cell's band edge is where most of the weight of the host's edge state has gone, so the dopant's own states may lie in the gap beyond it. Where the dopant splits degenerate states, an edge or valley is the mean of those that fold onto one k-point of the cell. Changes are from the same cell with no dopant, and an edge's own shift is against the mean potential at the cores of the host's atoms beyond the dopant's neighbours. A share on an atom is that of the weight within all the atoms' spheres. Carriers count as free where over half of their orbital (or 35%, if that gives a whole number of them) lies on the host's few states nearest the edge, or nearly all on its nearest dozen, and the edge itself holds some. Two filled orbitals that share one such state evenly count as one. The plane waves reach 430 eV, with the PAW files Be_GW, Ga_d_GW and Sb_GW. The undoped host's Fermi surface for that many carriers comes from fine k-meshes of its primitive cell, in the same method, at 0 K, and gives the rigid bands' values. The unfolded band's shift and slope at 4 pairs of k-points then give the values with the dopant, and those with the same carriers in a uniform background in its place. Those points lie away from the array's Bragg planes, on HSE06's surface for the nearest of 0.5, 1, 2 or 3 carriers in the cell. An ordered array also slows an orbital just by mixing in the host's states that it folds nearby, as a random alloy wouldn't. So the slope is divided by that which the same mixture of up to 14 of the nearest would have in the rigid bands. The Fermi level and the edges keep the array's repulsion between those states, except among nearly level ones, whose mean is taken. The optical mass is ne²/ε₀ωp², with ωp unscreened, so a measured plasma edge lies lower by about √ε∞. It has no enhancement by phonons. None of these functionals has the carriers' dynamical screening, which narrows a real doped crystal's gap, and only the hybrid has part of their exchange. The absorption edge is the lowest vertical transition that the carriers don't block, whether or not it's allowed, with no excitons or band tails. The band that holds no carriers is taken to shift as its edge does. The array folds host states near the valence edge onto each other, and the dopant's self-consistent potential mixes them. The scattering potential is the root-mean-square matrix element between those that first become nearly level, about 0.32 eV from the edge and 0.73 Å⁻¹ apart, times the cell's volume. Where a second band is nearly level at the same wavevector, the mean includes the element with it too, which may be zero by symmetry. In the Born approximation the rate of scattering between them goes as its square. It isn't a mobility, and says nothing of scattering between other states. It's left out where the dopant mixes them strongly with further levels.", "known_error": "The masses missed our check against measured plasma energies: for 10 pairs of host and dopant, HSE06's median error was 32%, and the meta-GGAs' 19 to 34%. In HSE06, Mo in In₂O₃ got no mass, and counts as a miss. P in Ge was within 1%, Sn in In₂O₃ about 10% too light, C in GaAs 45% too heavy, and Nb in SrTiO₃ 65% too light. Two labs' masses for Al in ZnO themselves differ by a factor of 1.8. The rise of the absorption edge, or of the Fermi level over the valence edge, missed our check: for 10 donors in oxides and GaN, HSE06's was always above the measured one, by a median of 0.24 eV, or 82%, and the meta-GGAs' by 0.23 to 0.29 eV. It had the right order in 39 of the 41 pairs of one lab's samples that differ by over 0.05 eV. The gap's narrowing by carriers missed our check: for Si in β-Ga₂O₃ and Zn in GaAs, HSE06 gave only about 12% of that inferred from measurements, and the meta-GGAs about 5%. In our tests on F in ZnO and Al in Si, a cutoff of 620 eV with finer grids moved the meta-GGAs' change of gap, Fermi level and mass by at most 1%. For Al in 54 atoms of Si, a finer k-mesh moved HSE06's by 3%, 1% and under 1%. The array's shape matters. For 147 dopants in two shapes of cell, scaled to one concentration, r²SCAN's change of gap differed by a median of 0.012 eV (28% of it), and for one in ten by over 0.04 eV, or more than its own size. Between two shapes of cell, for 120 donors and acceptors in r²SCAN, the dopant's effect on the Fermi level differed by a median of 0.006 eV (2% of its depth), and for one in ten by over 0.04 eV (9%). Its effect on the mass differed by under 4% of the mass for nine in ten. ", "HSE06, a screened hybrid": {"k_mesh": "2×2×2, shifted off Γ", "spin": "It was run without spin.", "outcome": "Each dopant gives 1 free hole to the host's valence band, or 1.1×10²¹ cm⁻³.", "undoped_gap_eV": 0.838, "gap_change_eV": 0.047, "conduction_edge": {"shift_eV": 0.148, "weight_kept_percent": 97, "on_the_dopant_percent": 1.3}, "valence_edge": {"shift_eV": 0.101, "weight_kept_percent": 99, "on_the_dopant_percent": 1.0}, "next_valleys": [{"band": "conduction", "at": "L", "from_the_edge_when_undoped_eV": 0.178, "change_eV": -0.066}, {"band": "conduction", "at": "0.81 of the way from Γ to X", "from_the_edge_when_undoped_eV": 0.527, "change_eV": -0.097}], "free_holes": {"with_the_dopant": {"fermi_level_below_the_valence_edge_eV": 0.384, "fermi_level_below_the_conduction_edge_eV": 1.269, "absorption_edge's_rise_eV": 0.725, "optical_mass_in_electron_masses": 0.347, "unscreened_plasma_energy_eV": 2.09}, "undoped_in_a_uniform_background": {"gap_change_eV": -0.028, "fermi_level_below_the_valence_edge_eV": 0.388, "absorption_edge's_rise_eV": 0.653, "optical_mass_in_electron_masses": 0.344, "unscreened_plasma_energy_eV": 2.1}, "undoped_with_rigid_bands": {"fermi_level_below_the_valence_edge_eV": 0.386, "absorption_edge's_rise_eV": 0.679, "optical_mass_in_electron_masses": 0.344, "unscreened_plasma_energy_eV": 2.1, "states_at_the_fermi_level_per_eV_cm3": 4.7e+21}}, "band_at_the_fermi_surface": {"slope_over_the_undoped_band's": 0.99, "at_each_pair_of_k_points": [0.99, 1.0, 0.99, 0.99], "with_only_the_seven_nearest_put_down_to_the_array": 0.99, "with_the_array's_own_slowing": 0.99, "weight_kept_percent": 99, "on_the_dopant_percent": 1.2, "mostly_in_its_shell": "p", "on_the_replaced_atom_when_undoped_percent": 1.5}, "scattering_potential_for_holes_eV_ang3": 15.0}, "r²SCAN, a meta-GGA": {"k_mesh": "6×6×6, shifted off Γ", "spin": "It was run without spin.", "outcome": "Each dopant gives 1 free hole to the host's valence band, or 1.1×10²¹ cm⁻³.", "gap_change_eV": 0.085, "conduction_edge": {"shift_eV": 0.16, "weight_kept_percent": 96, "on_the_dopant_percent": 1.4}, "valence_edge": {"shift_eV": 0.074, "weight_kept_percent": 99, "on_the_dopant_percent": 1.0}, "next_valleys": [{"band": "conduction", "at": "L", "from_the_edge_when_undoped_eV": 0.195, "change_eV": -0.072}, {"band": "conduction", "at": "0.81 of the way from Γ to X", "from_the_edge_when_undoped_eV": 0.559, "change_eV": -0.107}], "free_holes": {"with_the_dopant": {"fermi_level_below_the_valence_edge_eV": 0.38, "fermi_level_below_the_conduction_edge_eV": 0.97, "absorption_edge's_rise_eV": 0.771, "optical_mass_in_electron_masses": 0.348, "unscreened_plasma_energy_eV": 2.09}, "undoped_in_a_uniform_background": {"gap_change_eV": 0.001, "fermi_level_below_the_valence_edge_eV": 0.385, "absorption_edge's_rise_eV": 0.692, "optical_mass_in_electron_masses": 0.345, "unscreened_plasma_energy_eV": 2.1}, "undoped_with_rigid_bands": {"fermi_level_below_the_valence_edge_eV": 0.388, "absorption_edge's_rise_eV": 0.693, "optical_mass_in_electron_masses": 0.343, "unscreened_plasma_energy_eV": 2.1, "states_at_the_fermi_level_per_eV_cm3": 4.8e+21}, "rigid_bands'_change_with_spin_orbit_coupling": {"fermi_level's_depth_eV": 0.197, "optical_mass_percent": 30}}, "band_at_the_fermi_surface": {"slope_over_the_undoped_band's": 0.99, "at_each_pair_of_k_points": [0.98, 0.99, 0.99, 0.99], "with_only_the_seven_nearest_put_down_to_the_array": 0.99, "with_the_array's_own_slowing": 0.98, "weight_kept_percent": 99, "on_the_dopant_percent": 1.2, "mostly_in_its_shell": "p", "on_the_replaced_atom_when_undoped_percent": 1.5}, "scattering_potential_for_holes_eV_ang3": 16.0}, "TASK, a meta-GGA made for band gaps": {"k_mesh": "6×6×6, shifted off Γ", "spin": "It was run without spin.", "outcome": "Each dopant gives 1 free hole to the host's valence band, or 1.1×10²¹ cm⁻³.", "gap_change_eV": 0.091, "conduction_edge": {"shift_eV": 0.183, "weight_kept_percent": 97, "on_the_dopant_percent": 1.3}, "valence_edge": {"shift_eV": 0.093, "weight_kept_percent": 99, "on_the_dopant_percent": 0.9}, "next_valleys": [{"band": "conduction", "at": "L", "from_the_edge_when_undoped_eV": 0.225, "change_eV": -0.084}, {"band": "conduction", "at": "0.81 of the way from Γ to X", "from_the_edge_when_undoped_eV": 0.683, "change_eV": -0.13}], "free_holes": {"with_the_dopant": {"fermi_level_below_the_valence_edge_eV": 0.406, "fermi_level_below_the_conduction_edge_eV": 1.386, "absorption_edge's_rise_eV": 0.794, "optical_mass_in_electron_masses": 0.334, "unscreened_plasma_energy_eV": 2.13}, "undoped_in_a_uniform_background": {"gap_change_eV": 0.002, "fermi_level_below_the_valence_edge_eV": 0.412, "absorption_edge's_rise_eV": 0.711, "optical_mass_in_electron_masses": 0.332, "unscreened_plasma_energy_eV": 2.14}, "undoped_with_rigid_bands": {"fermi_level_below_the_valence_edge_eV": 0.415, "absorption_edge's_rise_eV": 0.712, "optical_mass_in_electron_masses": 0.33, "unscreened_plasma_energy_eV": 2.14, "states_at_the_fermi_level_per_eV_cm3": 4.5e+21}}, "band_at_the_fermi_surface": {"slope_over_the_undoped_band's": 0.99, "at_each_pair_of_k_points": [0.98, 0.99, 0.99, 0.99], "with_only_the_seven_nearest_put_down_to_the_array": 0.99, "with_the_array's_own_slowing": 0.98, "weight_kept_percent": 98, "on_the_dopant_percent": 1.1, "mostly_in_its_shell": "p", "on_the_replaced_atom_when_undoped_percent": 1.5}, "scattering_potential_for_holes_eV_ang3": 21.0}, "LAK, a meta-GGA made for gaps and bonding": {"k_mesh": "6×6×6, shifted off Γ", "spin": "It was run without spin.", "outcome": "Each dopant gives 1 free hole to the host's valence band, or 1.1×10²¹ cm⁻³.", "gap_change_eV": 0.061, "conduction_edge": {"shift_eV": 0.145, "weight_kept_percent": 97, "on_the_dopant_percent": 1.3}, "valence_edge": {"shift_eV": 0.084, "weight_kept_percent": 99, "on_the_dopant_percent": 1.1}, "next_valleys": [{"band": "conduction", "at": "L", "from_the_edge_when_undoped_eV": 0.132, "change_eV": -0.059}, {"band": "conduction", "at": "0.81 of the way from Γ to X", "from_the_edge_when_undoped_eV": 0.467, "change_eV": -0.087}], "free_holes": {"with_the_dopant": {"fermi_level_below_the_valence_edge_eV": 0.383, "fermi_level_below_the_conduction_edge_eV": 1.197, "absorption_edge's_rise_eV": 0.734, "optical_mass_in_electron_masses": 0.353, "unscreened_plasma_energy_eV": 2.07}, "undoped_in_a_uniform_background": {"gap_change_eV": -0.01, "fermi_level_below_the_valence_edge_eV": 0.387, "absorption_edge's_rise_eV": 0.668, "optical_mass_in_electron_masses": 0.351, "unscreened_plasma_energy_eV": 2.08}, "undoped_with_rigid_bands": {"fermi_level_below_the_valence_edge_eV": 0.388, "absorption_edge's_rise_eV": 0.68, "optical_mass_in_electron_masses": 0.349, "unscreened_plasma_energy_eV": 2.08, "states_at_the_fermi_level_per_eV_cm3": 4.7e+21}}, "band_at_the_fermi_surface": {"slope_over_the_undoped_band's": 0.99, "at_each_pair_of_k_points": [0.98, 0.99, 0.99, 0.99], "with_only_the_seven_nearest_put_down_to_the_array": 0.99, "with_the_array's_own_slowing": 0.99, "weight_kept_percent": 99, "on_the_dopant_percent": 1.4, "mostly_in_its_shell": "p", "on_the_replaced_atom_when_undoped_percent": 1.5}, "scattering_potential_for_holes_eV_ang3": 17.0}}, "run_times": ["PBEsol relaxation of a doped cell in VASP, 6 runs (64 atoms): 140 to 360 s each on 16 vCPUs (AMD EPYC).", "r²SCAN relaxation of a doped cell in VASP, 2 runs (64 atoms): 1,049 to 6,056 s each on 32 vCPUs (AMD EPYC, Intel Xeon).", "r²SCAN relaxation of a doped cell in VASP (32 atoms): 674 s on 16 vCPUs (AMD EPYC).", "r²SCAN bands of the doped cell in VASP (32 atoms): 630 s on 32 vCPUs (AMD EPYC).", "r²SCAN stress of the doped cell in VASP (32 atoms): 717 s on 16 vCPUs (AMD EPYC).", "r²SCAN stress of the undoped cell in VASP (32 atoms): 718 s on 16 vCPUs (AMD EPYC).", "r²SCAN bands of the undoped cell in VASP (32 atoms): 715 s on 32 vCPUs (Intel Xeon).", "r²SCAN bands of the undoped cell with carriers in a uniform background in VASP (32 atoms): 478 s on 32 vCPUs (AMD EPYC).", "TASK bands of the doped cell in VASP (32 atoms): 572 s on 32 vCPUs (Intel Xeon).", "TASK bands of the undoped cell in VASP (32 atoms): 531 s on 32 vCPUs (Intel Xeon).", "TASK bands of the undoped cell with carriers in a uniform background in VASP (32 atoms): 555 s on 32 vCPUs (AMD EPYC).", "LAK bands of the doped cell in VASP (32 atoms): 740 s on 32 vCPUs (AMD EPYC).", "LAK bands of the undoped cell in VASP (32 atoms): 472 s on 32 vCPUs (Intel Xeon).", "LAK bands of the undoped cell with carriers in a uniform background in VASP (32 atoms): 356 s on 32 vCPUs (AMD EPYC).", "HSE06 bands of the doped cell in VASP (32 atoms): 2,246 s on 32 vCPUs (AMD EPYC).", "HSE06 bands of the undoped cell in VASP (32 atoms): 2,316 s on 32 vCPUs (Intel Xeon).", "HSE06 bands of the undoped cell with carriers in a uniform background in VASP (32 atoms): 2,280 s on 32 vCPUs (Intel Xeon)."]}